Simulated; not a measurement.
{"formula": "CsK2PtO2", "space_group": "Pnnm", "property": "band gap", "method": {"name": "HSE06, without phonons or spin–orbit coupling", "program": "dft", "known_error": "In our one test on a magnet of a 4d or 5d metal HSE06's gap was about 2 eV wider than the measured one, and in 44 magnetic insulators of 3d metals it missed by 0.7 eV on average."}, "notes": ["The least direct gap is taken within one spin.", "HSE06's band edges were sought on its k-mesh, at points where the ground state's bands lie at or near their edges, and where its own levels pointed to a narrower gap. So a place that symmetry doesn't fix is usually taken from those bands, and is only rough.", "Spin–orbit coupling, which is left out, may change this gap.", "Coordinates of k are in the reciprocal axes of the conventional cell.", "The remaining notes are on the crystal's structure and ground state.", "The magnetic orders were compared without spin–orbit coupling, which is strong on Pt, and can change which is lowest.", "r²SCAN+rVV10 can choose the wrong magnetic order, or give one to a crystal that really has none."], "caution": "Some of these results are doubtful; see the notes after them.", "values": {"band_gap_eV": 1.65, "gap_type": "indirect", "valence_top_at": "near k = (0.33, 0, 0)", "conduction_bottom_at": "Γ", "least_direct_gap_eV": 1.69, "least_direct_gap_at": "Γ", "band_gap_with_spin_orbit_eV": null, "sizes_of_the_largest_moments_within_atomic_spheres_μB": {"Pt": 0.43, "O": 0.2}}, "structure": {"cell": {"a": 6, "b": 10.137, "c": 4.652}, "sites": [["Cs", "2a", 0, 0, 0], ["K", "4g", 0.4215, 0.2264, 0], ["Pt", "2c", 0, 0.5, 0], ["O", "4g", 0.2264, 0.636, 0]], "relaxed_in": "r²SCAN+rVV10", "starting_structure": "a calculated one from the Open Quantum Materials Database"}, "ground_state": {"method": "r²SCAN+rVV10", "program": "dft", "energy_above_hull_meV_per_atom": 2, "band_gap_eV": 0.31, "band_gap_with_spin_orbit_eV": 0.3, "magnetic_order": "ferromagnetic", "kind_of_order_is_decided_in_this_method": false}, "notes_on_the_results": {"notes": ["Both edges belong to the minority spin.", "HSE06 can hold up moments and open a false gap in a compound of a 4d or 5d metal that is really a metal, as many ruthenates and molybdates are.", "HSE06 with spin–orbit coupling isn't set up here for magnets. The change that the coupling makes in r²SCAN+rVV10 would leave a gap of 1.64 eV, but what it does to this partly filled shell there needn't hold in HSE06.", "The remaining notes are on the crystal's structure and ground state.", "The magnetic order is undecided, since the lowest states are too close to rank with confidence."]}, "run_times": {"this_property": ["HSE06 single point with band energies (12 atoms, 30 k-points, bands at 8 k-points, spin-polarised): 41 s on 16 vCPUs (Intel Xeon)."]}}